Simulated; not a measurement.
{"series": "Quadrupole couplings: added H atoms in amorphous InGaZnO₄", "what_changes": "the rate at which its melt was cooled, of whose effect the cells' later ageing undoes a part", "about": "These values are gathered from the members' own records, and the series may have further members that aren't given here. A pair of members is compared in the methods that have both. The methods disagree on it if two put it in opposite orders, each by more than any stated margin, and it's otherwise too close to tell if one is within that margin. Signs are counted likewise. A percentage is null where the mean size is within the margin. Agreement between methods doesn't show that they're right.", "quantities": [{"quantity": "the mean over a film of the size of ²H's C_Q at a hydroxyl's H at charge +1, in MHz", "methods_and_checks": ["Plane-wave PAW DFT in VASP 6.6.1, with the potentials In_d, Ga_d_GW, Zn, O and H, at 450 eV, in a periodic amorphous cell of about 72 metal atoms, made self-consistent at the one k-point (¼, ¼, ¼). Each run begins with a rough one in PBEsol, which in a charged cell gives a BRMIX warning, as it starts from neutral atoms. Every run is a single point at a structure that r²SCAN relaxed in our DFT code, in a cell that a learned potential had quenched. A defect's structure is a minimum from a search about one site. It needn't be the lowest there, nor its charge the stable one. The cell has one defect for about 100 O, and a uniform background cancels any charge. Its O are matched to the perfect film's by the least movement, which also names any vacant site, and a distance from the defect is from the nearest of that site and its H. r²SCAN and LAK are meta-GGAs, and HSE06 is a screened hybrid. A quadrupole coupling, as NMR sees it, is C_Q = eQV_zz/h, where V_zz is the largest principal value in size of the electric field gradient at the nucleus, with the atoms at rest and no spin. η is that tensor's asymmetry, from 0 to 1, and near 1 the sign of C_Q means little. Q is 2.85783 for ²H, −25.58 for ¹⁷O, 772 for ¹¹⁵In, 107 for ⁷¹Ga and 122 for ⁶⁷Zn, in mb (Pyykkö, Mol. Phys. 116, 1328, 2018), the last good to 8%. The cores are frozen, so their polarisation is left out. The atoms described are any H, any hydroxyl's O, the nearest metal to any H on metal and, where electrons are trapped, the nearby metal or pair of metals whose spheres gain most s electrons in r²SCAN. Beside an H, those must also match the metals that hold the electrons in our DFT code. If that leaves no O or no metal, the most changed one is added, which is that within 4 Å whose 1s level the defect moves most, up or down. In, Ga and Zn count as bonded to O within 2.65, 2.35 and 2.5 Å, and to H within 2.45, 2.2 and 2.25, and H to O within 1.3. Against PySCF's r²SCAN with all electrons in 11 small molecules, the gradients at In, Ga and Zn were on average 10 to 12% too small with the usual potentials, and 2 to 4% with semicore ones, which free the next s and p shells. With either they were about 4% too small at O, and 3% too large at H. In four cells of amorphous InGaZnO₄, semicore potentials raised In's by 10%, Ga's by 9% and Zn's by 4%. No value here is corrected for that. In five defects' cells with the usual potentials, a cutoff of 600 eV or four k-points moved an element's in r²SCAN by under 1% on average. No larger cell was tried, and no second code has repeated a film. Against seven measured couplings of Zn, Ga and O in crystalline oxides and hydroxides, r²SCAN's median miss was 20%, which misses our bar of 15%, LAK's 20% and HSE06's 18%. r²SCAN's were 20 to 26% too small at three Ga, 43% at the one Zn, and up to 17% too large at three O. With semicore potentials, which we tried afterwards, its median miss was 18%. We found none at In or H, or in a film. Sites with no such form, which can be most of them, give no value. Two sites that lead to one form count once, and a quantity is over those that have it in all its methods. The methods share their atoms, so they can agree on a difference that is only the sample's scatter."], "members": [{"member": "cooled at 3 K/ps", "note": "Over 33 values, with a standard error of about 0.008. In 12, the form leaves a lasting rearrangement of the film. In 5, the form lies over another that a wider search found at its site.", "r²SCAN": 0.232, "LAK": 0.23, "HSE06": 0.233}, {"member": "cooled at 10 K/ps", "note": "Over 66 values, with a standard error of about 0.005. In 13, the form lies over another that a wider search found at its site. In 21, the form leaves a lasting rearrangement of the film. In 1, the form relaxes to another structure in HSE06.", "r²SCAN": 0.24, "LAK": 0.238, "HSE06": 0.241}, {"member": "cooled at 270 K/ps", "note": "Over 36 values, with a standard error of about 0.008. In 8, the form lies over another that a wider search found at its site. In 10, the form leaves a lasting rearrangement of the film.", "r²SCAN": 0.248, "LAK": 0.247, "HSE06": 0.249}], "agreement": {"margin": 0.011, "all methods": {"on_each_member's_sign": {"agree": 3, "disagree": 0}, "on_each_pair's_order": {"agree": 1, "disagree": 0, "too_close_to_tell": 2}}, "LAK against r²SCAN": {"on_each_member's_sign": {"agree": 3, "disagree": 0}, "on_each_pair's_order": {"agree": 1, "disagree": 0, "too_close_to_tell": 2}, "mean_difference": -0.00167, "mean_absolute_difference_as_percent_of_the_mean_size": 0.7, "mean_absolute_difference_in_changes_between_members_as_percent_of_their_mean_size": null}, "HSE06 against r²SCAN": {"on_each_member's_sign": {"agree": 3, "disagree": 0}, "on_each_pair's_order": {"agree": 1, "disagree": 0, "too_close_to_tell": 2}, "mean_difference": 0.001, "mean_absolute_difference_as_percent_of_the_mean_size": 0.4, "mean_absolute_difference_in_changes_between_members_as_percent_of_their_mean_size": null}}}, {"quantity": "the mean over a film of the size of ²H's C_Q at a hydroxyl's H at charge −1 (with two electrons trapped on metals), in MHz", "methods_and_checks": ["Plane-wave PAW DFT in VASP 6.6.1, with the potentials In_d, Ga_d_GW, Zn, O and H, at 450 eV, in a periodic amorphous cell of about 72 metal atoms, made self-consistent at the one k-point (¼, ¼, ¼). Each run begins with a rough one in PBEsol, which in a charged cell gives a BRMIX warning, as it starts from neutral atoms. Every run is a single point at a structure that r²SCAN relaxed in our DFT code, in a cell that a learned potential had quenched. A defect's structure is a minimum from a search about one site. It needn't be the lowest there, nor its charge the stable one. The cell has one defect for about 100 O, and a uniform background cancels any charge. Its O are matched to the perfect film's by the least movement, which also names any vacant site, and a distance from the defect is from the nearest of that site and its H. r²SCAN and LAK are meta-GGAs, and HSE06 is a screened hybrid. A quadrupole coupling, as NMR sees it, is C_Q = eQV_zz/h, where V_zz is the largest principal value in size of the electric field gradient at the nucleus, with the atoms at rest and no spin. η is that tensor's asymmetry, from 0 to 1, and near 1 the sign of C_Q means little. Q is 2.85783 for ²H, −25.58 for ¹⁷O, 772 for ¹¹⁵In, 107 for ⁷¹Ga and 122 for ⁶⁷Zn, in mb (Pyykkö, Mol. Phys. 116, 1328, 2018), the last good to 8%. The cores are frozen, so their polarisation is left out. The atoms described are any H, any hydroxyl's O, the nearest metal to any H on metal and, where electrons are trapped, the nearby metal or pair of metals whose spheres gain most s electrons in r²SCAN. Beside an H, those must also match the metals that hold the electrons in our DFT code. If that leaves no O or no metal, the most changed one is added, which is that within 4 Å whose 1s level the defect moves most, up or down. In, Ga and Zn count as bonded to O within 2.65, 2.35 and 2.5 Å, and to H within 2.45, 2.2 and 2.25, and H to O within 1.3. Against PySCF's r²SCAN with all electrons in 11 small molecules, the gradients at In, Ga and Zn were on average 10 to 12% too small with the usual potentials, and 2 to 4% with semicore ones, which free the next s and p shells. With either they were about 4% too small at O, and 3% too large at H. In four cells of amorphous InGaZnO₄, semicore potentials raised In's by 10%, Ga's by 9% and Zn's by 4%. No value here is corrected for that. In five defects' cells with the usual potentials, a cutoff of 600 eV or four k-points moved an element's in r²SCAN by under 1% on average. No larger cell was tried, and no second code has repeated a film. Against seven measured couplings of Zn, Ga and O in crystalline oxides and hydroxides, r²SCAN's median miss was 20%, which misses our bar of 15%, LAK's 20% and HSE06's 18%. r²SCAN's were 20 to 26% too small at three Ga, 43% at the one Zn, and up to 17% too large at three O. With semicore potentials, which we tried afterwards, its median miss was 18%. We found none at In or H, or in a film. Sites with no such form, which can be most of them, give no value. Two sites that lead to one form count once, and a quantity is over those that have it in all its methods. The methods share their atoms, so they can agree on a difference that is only the sample's scatter."], "members": [{"member": "cooled at 3 K/ps", "note": "Over 33 values, with a standard error of about 0.009. In 20, the form leaves a lasting rearrangement of the film. In 33, the form is of a sort that in HSE06 is almost never as stable as charge +1, except in Ga-rich films with no In. In 16, the form is shallow in r²SCAN, and may ionise in a larger cell. In 7, the form lies over another that a wider search found at its site. In 1, the form relaxes to another structure in HSE06.", "r²SCAN": 0.235, "LAK": 0.234, "HSE06": 0.237}, {"member": "cooled at 10 K/ps", "note": "Over 64 values, with a standard error of about 0.005. In 30, the form is shallow in r²SCAN, and may ionise in a larger cell. In 41, the form leaves a lasting rearrangement of the film. In 15, the form lies over another that a wider search found at its site. In 64, the form is of a sort that in HSE06 is almost never as stable as charge +1, except in Ga-rich films with no In. In 4, the form relaxes to another structure in HSE06.", "r²SCAN": 0.242, "LAK": 0.241, "HSE06": 0.243}, {"member": "cooled at 270 K/ps", "note": "Over 34 values, with a standard error of about 0.009. In 15, the form is shallow in r²SCAN, and may ionise in a larger cell. In 34, the form is of a sort that in HSE06 is almost never as stable as charge +1, except in Ga-rich films with no In. In 18, the form leaves a lasting rearrangement of the film. In 5, the form lies over another that a wider search found at its site. In 2, the form relaxes to another structure in HSE06.", "r²SCAN": 0.245, "LAK": 0.244, "HSE06": 0.246}], "agreement": {"margin": 0.013, "all methods": {"on_each_member's_sign": {"agree": 3, "disagree": 0}, "on_each_pair's_order": {"agree": 0, "disagree": 0, "too_close_to_tell": 3}}, "LAK against r²SCAN": {"on_each_member's_sign": {"agree": 3, "disagree": 0}, "on_each_pair's_order": {"agree": 0, "disagree": 0, "too_close_to_tell": 3}, "mean_difference": -0.001, "mean_absolute_difference_as_percent_of_the_mean_size": 0.4, "mean_absolute_difference_in_changes_between_members_as_percent_of_their_mean_size": null}, "HSE06 against r²SCAN": {"on_each_member's_sign": {"agree": 3, "disagree": 0}, "on_each_pair's_order": {"agree": 0, "disagree": 0, "too_close_to_tell": 3}, "mean_difference": 0.00133, "mean_absolute_difference_as_percent_of_the_mean_size": 0.6, "mean_absolute_difference_in_changes_between_members_as_percent_of_their_mean_size": null}}}, {"quantity": "the mean over a film of the size of ²H's C_Q at an H on metal at charge −1, in MHz", "methods_and_checks": ["Plane-wave PAW DFT in VASP 6.6.1, with the potentials In_d, Ga_d_GW, Zn, O and H, at 450 eV, in a periodic amorphous cell of about 72 metal atoms, made self-consistent at the one k-point (¼, ¼, ¼). Each run begins with a rough one in PBEsol, which in a charged cell gives a BRMIX warning, as it starts from neutral atoms. Every run is a single point at a structure that r²SCAN relaxed in our DFT code, in a cell that a learned potential had quenched. A defect's structure is a minimum from a search about one site. It needn't be the lowest there, nor its charge the stable one. The cell has one defect for about 100 O, and a uniform background cancels any charge. Its O are matched to the perfect film's by the least movement, which also names any vacant site, and a distance from the defect is from the nearest of that site and its H. r²SCAN and LAK are meta-GGAs, and HSE06 is a screened hybrid. A quadrupole coupling, as NMR sees it, is C_Q = eQV_zz/h, where V_zz is the largest principal value in size of the electric field gradient at the nucleus, with the atoms at rest and no spin. η is that tensor's asymmetry, from 0 to 1, and near 1 the sign of C_Q means little. Q is 2.85783 for ²H, −25.58 for ¹⁷O, 772 for ¹¹⁵In, 107 for ⁷¹Ga and 122 for ⁶⁷Zn, in mb (Pyykkö, Mol. Phys. 116, 1328, 2018), the last good to 8%. The cores are frozen, so their polarisation is left out. The atoms described are any H, any hydroxyl's O, the nearest metal to any H on metal and, where electrons are trapped, the nearby metal or pair of metals whose spheres gain most s electrons in r²SCAN. Beside an H, those must also match the metals that hold the electrons in our DFT code. If that leaves no O or no metal, the most changed one is added, which is that within 4 Å whose 1s level the defect moves most, up or down. In, Ga and Zn count as bonded to O within 2.65, 2.35 and 2.5 Å, and to H within 2.45, 2.2 and 2.25, and H to O within 1.3. Against PySCF's r²SCAN with all electrons in 11 small molecules, the gradients at In, Ga and Zn were on average 10 to 12% too small with the usual potentials, and 2 to 4% with semicore ones, which free the next s and p shells. With either they were about 4% too small at O, and 3% too large at H. In four cells of amorphous InGaZnO₄, semicore potentials raised In's by 10%, Ga's by 9% and Zn's by 4%. No value here is corrected for that. In five defects' cells with the usual potentials, a cutoff of 600 eV or four k-points moved an element's in r²SCAN by under 1% on average. No larger cell was tried, and no second code has repeated a film. Against seven measured couplings of Zn, Ga and O in crystalline oxides and hydroxides, r²SCAN's median miss was 20%, which misses our bar of 15%, LAK's 20% and HSE06's 18%. r²SCAN's were 20 to 26% too small at three Ga, 43% at the one Zn, and up to 17% too large at three O. With semicore potentials, which we tried afterwards, its median miss was 18%. We found none at In or H, or in a film. Sites with no such form, which can be most of them, give no value. Two sites that lead to one form count once, and a quantity is over those that have it in all its methods. The methods share their atoms, so they can agree on a difference that is only the sample's scatter."], "members": [{"member": "cooled at 3 K/ps", "note": "Over 31 values, with a standard error of about 0.003. In 31, the form is of a sort that usually isn't the lowest at this charge. In 17, the form leaves a lasting rearrangement of the film.", "r²SCAN": 0.053, "LAK": 0.055, "HSE06": 0.055}, {"member": "cooled at 10 K/ps", "note": "Over 66 values, with a standard error of about 0.002. In 5, the form lies over another that a wider search found at its site. In 66, the form is of a sort that usually isn't the lowest at this charge. In 22, the form leaves a lasting rearrangement of the film. In 3, the form relaxes to another structure in HSE06.", "r²SCAN": 0.062, "LAK": 0.064, "HSE06": 0.064}, {"member": "cooled at 270 K/ps", "note": "Over 32 values, with a standard error of about 0.003. In 9, the form leaves a lasting rearrangement of the film. In 32, the form is of a sort that usually isn't the lowest at this charge. In 1, the form relaxes to another structure in HSE06.", "r²SCAN": 0.066, "LAK": 0.068, "HSE06": 0.067}], "agreement": {"margin": 0.004, "all methods": {"on_each_member's_sign": {"agree": 3, "disagree": 0}, "on_each_pair's_order": {"agree": 2, "disagree": 0, "too_close_to_tell": 1}}, "LAK against r²SCAN": {"on_each_member's_sign": {"agree": 3, "disagree": 0}, "on_each_pair's_order": {"agree": 2, "disagree": 0, "too_close_to_tell": 1}, "mean_difference": 0.002, "mean_absolute_difference_as_percent_of_the_mean_size": 3.3, "mean_absolute_difference_in_changes_between_members_as_percent_of_their_mean_size": 0.0}, "HSE06 against r²SCAN": {"on_each_member's_sign": {"agree": 3, "disagree": 0}, "on_each_pair's_order": {"agree": 2, "disagree": 0, "too_close_to_tell": 1}, "mean_difference": 0.00167, "mean_absolute_difference_as_percent_of_the_mean_size": 2.8, "mean_absolute_difference_in_changes_between_members_as_percent_of_their_mean_size": 7.7}}}, {"quantity": "the mean over a film of the size of ¹¹⁵In's C_Q at a metal with a share of the trapped electrons at charge −1 (with two electrons trapped on metals), in MHz", "methods_and_checks": ["Plane-wave PAW DFT in VASP 6.6.1, with the potentials In_d, Ga_d_GW, Zn, O and H, at 450 eV, in a periodic amorphous cell of about 72 metal atoms, made self-consistent at the one k-point (¼, ¼, ¼). Each run begins with a rough one in PBEsol, which in a charged cell gives a BRMIX warning, as it starts from neutral atoms. Every run is a single point at a structure that r²SCAN relaxed in our DFT code, in a cell that a learned potential had quenched. A defect's structure is a minimum from a search about one site. It needn't be the lowest there, nor its charge the stable one. The cell has one defect for about 100 O, and a uniform background cancels any charge. Its O are matched to the perfect film's by the least movement, which also names any vacant site, and a distance from the defect is from the nearest of that site and its H. r²SCAN and LAK are meta-GGAs, and HSE06 is a screened hybrid. A quadrupole coupling, as NMR sees it, is C_Q = eQV_zz/h, where V_zz is the largest principal value in size of the electric field gradient at the nucleus, with the atoms at rest and no spin. η is that tensor's asymmetry, from 0 to 1, and near 1 the sign of C_Q means little. Q is 2.85783 for ²H, −25.58 for ¹⁷O, 772 for ¹¹⁵In, 107 for ⁷¹Ga and 122 for ⁶⁷Zn, in mb (Pyykkö, Mol. Phys. 116, 1328, 2018), the last good to 8%. The cores are frozen, so their polarisation is left out. The atoms described are any H, any hydroxyl's O, the nearest metal to any H on metal and, where electrons are trapped, the nearby metal or pair of metals whose spheres gain most s electrons in r²SCAN. Beside an H, those must also match the metals that hold the electrons in our DFT code. If that leaves no O or no metal, the most changed one is added, which is that within 4 Å whose 1s level the defect moves most, up or down. In, Ga and Zn count as bonded to O within 2.65, 2.35 and 2.5 Å, and to H within 2.45, 2.2 and 2.25, and H to O within 1.3. Against PySCF's r²SCAN with all electrons in 11 small molecules, the gradients at In, Ga and Zn were on average 10 to 12% too small with the usual potentials, and 2 to 4% with semicore ones, which free the next s and p shells. With either they were about 4% too small at O, and 3% too large at H. In four cells of amorphous InGaZnO₄, semicore potentials raised In's by 10%, Ga's by 9% and Zn's by 4%. No value here is corrected for that. In five defects' cells with the usual potentials, a cutoff of 600 eV or four k-points moved an element's in r²SCAN by under 1% on average. No larger cell was tried, and no second code has repeated a film. Against seven measured couplings of Zn, Ga and O in crystalline oxides and hydroxides, r²SCAN's median miss was 20%, which misses our bar of 15%, LAK's 20% and HSE06's 18%. r²SCAN's were 20 to 26% too small at three Ga, 43% at the one Zn, and up to 17% too large at three O. With semicore potentials, which we tried afterwards, its median miss was 18%. We found none at In or H, or in a film. Sites with no such form, which can be most of them, give no value. Two sites that lead to one form count once, and a quantity is over those that have it in all its methods. The methods share their atoms, so they can agree on a difference that is only the sample's scatter."], "members": [{"member": "cooled at 3 K/ps", "note": "Over 33 values, with a standard error of about 17. In 19, the form leaves a lasting rearrangement of the film. In 33, the form is of a sort that in HSE06 is almost never as stable as charge +1, except in Ga-rich films with no In. In 17, the form is shallow in r²SCAN, and may ionise in a larger cell. In 7, the form lies over another that a wider search found at its site. In 1, the form relaxes to another structure in HSE06.", "r²SCAN": 296.0, "LAK": 304.0, "HSE06": 316.0}, {"member": "cooled at 10 K/ps", "note": "Over 68 values, with a standard error of about 10. In 32, the form is shallow in r²SCAN, and may ionise in a larger cell. In 48, the form leaves a lasting rearrangement of the film. In 15, the form lies over another that a wider search found at its site. In 68, the form is of a sort that in HSE06 is almost never as stable as charge +1, except in Ga-rich films with no In. In 6, the form relaxes to another structure in HSE06.", "r²SCAN": 269.0, "LAK": 277.0, "HSE06": 287.0}, {"member": "cooled at 270 K/ps", "note": "Over 38 values, with a standard error of about 14. In 17, the form is shallow in r²SCAN, and may ionise in a larger cell. In 38, the form is of a sort that in HSE06 is almost never as stable as charge +1, except in Ga-rich films with no In. In 18, the form leaves a lasting rearrangement of the film. In 6, the form lies over another that a wider search found at its site. In 2, the form relaxes to another structure in HSE06.", "r²SCAN": 302.0, "LAK": 308.0, "HSE06": 320.0}], "agreement": {"margin": 24.0, "all methods": {"on_each_member's_sign": {"agree": 3, "disagree": 0}, "on_each_pair's_order": {"agree": 2, "disagree": 0, "too_close_to_tell": 1}}, "LAK against r²SCAN": {"on_each_member's_sign": {"agree": 3, "disagree": 0}, "on_each_pair's_order": {"agree": 2, "disagree": 0, "too_close_to_tell": 1}, "mean_difference": 7.33, "mean_absolute_difference_as_percent_of_the_mean_size": 2.5, "mean_absolute_difference_in_changes_between_members_as_percent_of_their_mean_size": null}, "HSE06 against r²SCAN": {"on_each_member's_sign": {"agree": 3, "disagree": 0}, "on_each_pair's_order": {"agree": 2, "disagree": 0, "too_close_to_tell": 1}, "mean_difference": 18.7, "mean_absolute_difference_as_percent_of_the_mean_size": 6.5, "mean_absolute_difference_in_changes_between_members_as_percent_of_their_mean_size": null}}}, {"quantity": "the mean over a film of the size of ¹¹⁵In's C_Q at the most changed metal within 4 Å at charge +1, in MHz", "methods_and_checks": ["Plane-wave PAW DFT in VASP 6.6.1, with the potentials In_d, Ga_d_GW, Zn, O and H, at 450 eV, in a periodic amorphous cell of about 72 metal atoms, made self-consistent at the one k-point (¼, ¼, ¼). Each run begins with a rough one in PBEsol, which in a charged cell gives a BRMIX warning, as it starts from neutral atoms. Every run is a single point at a structure that r²SCAN relaxed in our DFT code, in a cell that a learned potential had quenched. A defect's structure is a minimum from a search about one site. It needn't be the lowest there, nor its charge the stable one. The cell has one defect for about 100 O, and a uniform background cancels any charge. Its O are matched to the perfect film's by the least movement, which also names any vacant site, and a distance from the defect is from the nearest of that site and its H. r²SCAN and LAK are meta-GGAs, and HSE06 is a screened hybrid. A quadrupole coupling, as NMR sees it, is C_Q = eQV_zz/h, where V_zz is the largest principal value in size of the electric field gradient at the nucleus, with the atoms at rest and no spin. η is that tensor's asymmetry, from 0 to 1, and near 1 the sign of C_Q means little. Q is 2.85783 for ²H, −25.58 for ¹⁷O, 772 for ¹¹⁵In, 107 for ⁷¹Ga and 122 for ⁶⁷Zn, in mb (Pyykkö, Mol. Phys. 116, 1328, 2018), the last good to 8%. The cores are frozen, so their polarisation is left out. The atoms described are any H, any hydroxyl's O, the nearest metal to any H on metal and, where electrons are trapped, the nearby metal or pair of metals whose spheres gain most s electrons in r²SCAN. Beside an H, those must also match the metals that hold the electrons in our DFT code. If that leaves no O or no metal, the most changed one is added, which is that within 4 Å whose 1s level the defect moves most, up or down. In, Ga and Zn count as bonded to O within 2.65, 2.35 and 2.5 Å, and to H within 2.45, 2.2 and 2.25, and H to O within 1.3. Against PySCF's r²SCAN with all electrons in 11 small molecules, the gradients at In, Ga and Zn were on average 10 to 12% too small with the usual potentials, and 2 to 4% with semicore ones, which free the next s and p shells. With either they were about 4% too small at O, and 3% too large at H. In four cells of amorphous InGaZnO₄, semicore potentials raised In's by 10%, Ga's by 9% and Zn's by 4%. No value here is corrected for that. In five defects' cells with the usual potentials, a cutoff of 600 eV or four k-points moved an element's in r²SCAN by under 1% on average. No larger cell was tried, and no second code has repeated a film. Against seven measured couplings of Zn, Ga and O in crystalline oxides and hydroxides, r²SCAN's median miss was 20%, which misses our bar of 15%, LAK's 20% and HSE06's 18%. r²SCAN's were 20 to 26% too small at three Ga, 43% at the one Zn, and up to 17% too large at three O. With semicore potentials, which we tried afterwards, its median miss was 18%. We found none at In or H, or in a film. Sites with no such form, which can be most of them, give no value. Two sites that lead to one form count once, and a quantity is over those that have it in all its methods. The methods share their atoms, so they can agree on a difference that is only the sample's scatter."], "members": [{"member": "cooled at 3 K/ps", "note": "Over 18 values, with a standard error of about 14. In 4, the form leaves a lasting rearrangement of the film. In 4, the form lies over another that a wider search found at its site.", "r²SCAN": 255.0, "LAK": 252.0, "HSE06": 268.0}, {"member": "cooled at 10 K/ps", "note": "Over 13 values, with a standard error of about 21. In 4, the form leaves a lasting rearrangement of the film. In 1, the form lies over another that a wider search found at its site.", "r²SCAN": 226.0, "LAK": 224.0, "HSE06": 239.0}, {"member": "cooled at 270 K/ps", "note": "Over 9 values, with a standard error of about 27. In 5, the form leaves a lasting rearrangement of the film. In 2, the form lies over another that a wider search found at its site.", "r²SCAN": 221.0, "LAK": 218.0, "HSE06": 233.0}], "agreement": {"margin": 38.0, "all methods": {"on_each_member's_sign": {"agree": 3, "disagree": 0}, "on_each_pair's_order": {"agree": 0, "disagree": 0, "too_close_to_tell": 3}}, "LAK against r²SCAN": {"on_each_member's_sign": {"agree": 3, "disagree": 0}, "on_each_pair's_order": {"agree": 0, "disagree": 0, "too_close_to_tell": 3}, "mean_difference": -2.67, "mean_absolute_difference_as_percent_of_the_mean_size": 1.1, "mean_absolute_difference_in_changes_between_members_as_percent_of_their_mean_size": null}, "HSE06 against r²SCAN": {"on_each_member's_sign": {"agree": 3, "disagree": 0}, "on_each_pair's_order": {"agree": 0, "disagree": 0, "too_close_to_tell": 3}, "mean_difference": 12.7, "mean_absolute_difference_as_percent_of_the_mean_size": 5.4, "mean_absolute_difference_in_changes_between_members_as_percent_of_their_mean_size": null}}}, {"quantity": "the mean over a film of the size of ¹¹⁵In's C_Q at the nearest metal to an H on metal at charge −1, in MHz", "methods_and_checks": ["Plane-wave PAW DFT in VASP 6.6.1, with the potentials In_d, Ga_d_GW, Zn, O and H, at 450 eV, in a periodic amorphous cell of about 72 metal atoms, made self-consistent at the one k-point (¼, ¼, ¼). Each run begins with a rough one in PBEsol, which in a charged cell gives a BRMIX warning, as it starts from neutral atoms. Every run is a single point at a structure that r²SCAN relaxed in our DFT code, in a cell that a learned potential had quenched. A defect's structure is a minimum from a search about one site. It needn't be the lowest there, nor its charge the stable one. The cell has one defect for about 100 O, and a uniform background cancels any charge. Its O are matched to the perfect film's by the least movement, which also names any vacant site, and a distance from the defect is from the nearest of that site and its H. r²SCAN and LAK are meta-GGAs, and HSE06 is a screened hybrid. A quadrupole coupling, as NMR sees it, is C_Q = eQV_zz/h, where V_zz is the largest principal value in size of the electric field gradient at the nucleus, with the atoms at rest and no spin. η is that tensor's asymmetry, from 0 to 1, and near 1 the sign of C_Q means little. Q is 2.85783 for ²H, −25.58 for ¹⁷O, 772 for ¹¹⁵In, 107 for ⁷¹Ga and 122 for ⁶⁷Zn, in mb (Pyykkö, Mol. Phys. 116, 1328, 2018), the last good to 8%. The cores are frozen, so their polarisation is left out. The atoms described are any H, any hydroxyl's O, the nearest metal to any H on metal and, where electrons are trapped, the nearby metal or pair of metals whose spheres gain most s electrons in r²SCAN. Beside an H, those must also match the metals that hold the electrons in our DFT code. If that leaves no O or no metal, the most changed one is added, which is that within 4 Å whose 1s level the defect moves most, up or down. In, Ga and Zn count as bonded to O within 2.65, 2.35 and 2.5 Å, and to H within 2.45, 2.2 and 2.25, and H to O within 1.3. Against PySCF's r²SCAN with all electrons in 11 small molecules, the gradients at In, Ga and Zn were on average 10 to 12% too small with the usual potentials, and 2 to 4% with semicore ones, which free the next s and p shells. With either they were about 4% too small at O, and 3% too large at H. In four cells of amorphous InGaZnO₄, semicore potentials raised In's by 10%, Ga's by 9% and Zn's by 4%. No value here is corrected for that. In five defects' cells with the usual potentials, a cutoff of 600 eV or four k-points moved an element's in r²SCAN by under 1% on average. No larger cell was tried, and no second code has repeated a film. Against seven measured couplings of Zn, Ga and O in crystalline oxides and hydroxides, r²SCAN's median miss was 20%, which misses our bar of 15%, LAK's 20% and HSE06's 18%. r²SCAN's were 20 to 26% too small at three Ga, 43% at the one Zn, and up to 17% too large at three O. With semicore potentials, which we tried afterwards, its median miss was 18%. We found none at In or H, or in a film. Sites with no such form, which can be most of them, give no value. Two sites that lead to one form count once, and a quantity is over those that have it in all its methods. The methods share their atoms, so they can agree on a difference that is only the sample's scatter."], "members": [{"member": "cooled at 3 K/ps", "note": "Over 8 values, with a standard error of about 46. In 7, the form leaves a lasting rearrangement of the film. In 8, the form is of a sort that usually isn't the lowest at this charge."}, {"member": "cooled at 10 K/ps", "note": "Over 17 values, with a standard error of about 22. In 1, the form lies over another that a wider search found at its site. In 17, the form is of a sort that usually isn't the lowest at this charge. In 8, the form leaves a lasting rearrangement of the film."}, {"member": "cooled at 270 K/ps", "note": "Over 6 values, with a standard error of about 46. In 6, the form is of a sort that usually isn't the lowest at this charge. In 2, the form leaves a lasting rearrangement of the film."}]}, {"quantity": "the mean over a film of the size of ¹⁷O's C_Q at a hydroxyl's O at charge +1, in MHz", "methods_and_checks": ["Plane-wave PAW DFT in VASP 6.6.1, with the potentials In_d, Ga_d_GW, Zn, O and H, at 450 eV, in a periodic amorphous cell of about 72 metal atoms, made self-consistent at the one k-point (¼, ¼, ¼). Each run begins with a rough one in PBEsol, which in a charged cell gives a BRMIX warning, as it starts from neutral atoms. Every run is a single point at a structure that r²SCAN relaxed in our DFT code, in a cell that a learned potential had quenched. A defect's structure is a minimum from a search about one site. It needn't be the lowest there, nor its charge the stable one. The cell has one defect for about 100 O, and a uniform background cancels any charge. Its O are matched to the perfect film's by the least movement, which also names any vacant site, and a distance from the defect is from the nearest of that site and its H. r²SCAN and LAK are meta-GGAs, and HSE06 is a screened hybrid. A quadrupole coupling, as NMR sees it, is C_Q = eQV_zz/h, where V_zz is the largest principal value in size of the electric field gradient at the nucleus, with the atoms at rest and no spin. η is that tensor's asymmetry, from 0 to 1, and near 1 the sign of C_Q means little. Q is 2.85783 for ²H, −25.58 for ¹⁷O, 772 for ¹¹⁵In, 107 for ⁷¹Ga and 122 for ⁶⁷Zn, in mb (Pyykkö, Mol. Phys. 116, 1328, 2018), the last good to 8%. The cores are frozen, so their polarisation is left out. The atoms described are any H, any hydroxyl's O, the nearest metal to any H on metal and, where electrons are trapped, the nearby metal or pair of metals whose spheres gain most s electrons in r²SCAN. Beside an H, those must also match the metals that hold the electrons in our DFT code. If that leaves no O or no metal, the most changed one is added, which is that within 4 Å whose 1s level the defect moves most, up or down. In, Ga and Zn count as bonded to O within 2.65, 2.35 and 2.5 Å, and to H within 2.45, 2.2 and 2.25, and H to O within 1.3. Against PySCF's r²SCAN with all electrons in 11 small molecules, the gradients at In, Ga and Zn were on average 10 to 12% too small with the usual potentials, and 2 to 4% with semicore ones, which free the next s and p shells. With either they were about 4% too small at O, and 3% too large at H. In four cells of amorphous InGaZnO₄, semicore potentials raised In's by 10%, Ga's by 9% and Zn's by 4%. No value here is corrected for that. In five defects' cells with the usual potentials, a cutoff of 600 eV or four k-points moved an element's in r²SCAN by under 1% on average. No larger cell was tried, and no second code has repeated a film. Against seven measured couplings of Zn, Ga and O in crystalline oxides and hydroxides, r²SCAN's median miss was 20%, which misses our bar of 15%, LAK's 20% and HSE06's 18%. r²SCAN's were 20 to 26% too small at three Ga, 43% at the one Zn, and up to 17% too large at three O. With semicore potentials, which we tried afterwards, its median miss was 18%. We found none at In or H, or in a film. Sites with no such form, which can be most of them, give no value. Two sites that lead to one form count once, and a quantity is over those that have it in all its methods. The methods share their atoms, so they can agree on a difference that is only the sample's scatter."], "members": [{"member": "cooled at 3 K/ps", "note": "Over 33 values, with a standard error of about 0.19. In 12, the form leaves a lasting rearrangement of the film. In 5, the form lies over another that a wider search found at its site.", "r²SCAN": 5.36, "LAK": 5.54, "HSE06": 5.42}, {"member": "cooled at 10 K/ps", "note": "Over 66 values, with a standard error of about 0.11. In 13, the form lies over another that a wider search found at its site. In 21, the form leaves a lasting rearrangement of the film. In 1, the form relaxes to another structure in HSE06.", "r²SCAN": 5.61, "LAK": 5.79, "HSE06": 5.66}, {"member": "cooled at 270 K/ps", "note": "Over 36 values, with a standard error of about 0.16. In 8, the form lies over another that a wider search found at its site. In 10, the form leaves a lasting rearrangement of the film.", "r²SCAN": 5.56, "LAK": 5.75, "HSE06": 5.61}], "agreement": {"margin": 0.27, "all methods": {"on_each_member's_sign": {"agree": 3, "disagree": 0}, "on_each_pair's_order": {"agree": 0, "disagree": 0, "too_close_to_tell": 3}}, "LAK against r²SCAN": {"on_each_member's_sign": {"agree": 3, "disagree": 0}, "on_each_pair's_order": {"agree": 0, "disagree": 0, "too_close_to_tell": 3}, "mean_difference": 0.183, "mean_absolute_difference_as_percent_of_the_mean_size": 3.3, "mean_absolute_difference_in_changes_between_members_as_percent_of_their_mean_size": null}, "HSE06 against r²SCAN": {"on_each_member's_sign": {"agree": 3, "disagree": 0}, "on_each_pair's_order": {"agree": 0, "disagree": 0, "too_close_to_tell": 3}, "mean_difference": 0.0533, "mean_absolute_difference_as_percent_of_the_mean_size": 1.0, "mean_absolute_difference_in_changes_between_members_as_percent_of_their_mean_size": null}}}, {"quantity": "the mean over a film of the size of ¹⁷O's C_Q at a hydroxyl's O at charge −1 (with two electrons trapped on metals), in MHz", "methods_and_checks": ["Plane-wave PAW DFT in VASP 6.6.1, with the potentials In_d, Ga_d_GW, Zn, O and H, at 450 eV, in a periodic amorphous cell of about 72 metal atoms, made self-consistent at the one k-point (¼, ¼, ¼). Each run begins with a rough one in PBEsol, which in a charged cell gives a BRMIX warning, as it starts from neutral atoms. Every run is a single point at a structure that r²SCAN relaxed in our DFT code, in a cell that a learned potential had quenched. A defect's structure is a minimum from a search about one site. It needn't be the lowest there, nor its charge the stable one. The cell has one defect for about 100 O, and a uniform background cancels any charge. Its O are matched to the perfect film's by the least movement, which also names any vacant site, and a distance from the defect is from the nearest of that site and its H. r²SCAN and LAK are meta-GGAs, and HSE06 is a screened hybrid. A quadrupole coupling, as NMR sees it, is C_Q = eQV_zz/h, where V_zz is the largest principal value in size of the electric field gradient at the nucleus, with the atoms at rest and no spin. η is that tensor's asymmetry, from 0 to 1, and near 1 the sign of C_Q means little. Q is 2.85783 for ²H, −25.58 for ¹⁷O, 772 for ¹¹⁵In, 107 for ⁷¹Ga and 122 for ⁶⁷Zn, in mb (Pyykkö, Mol. Phys. 116, 1328, 2018), the last good to 8%. The cores are frozen, so their polarisation is left out. The atoms described are any H, any hydroxyl's O, the nearest metal to any H on metal and, where electrons are trapped, the nearby metal or pair of metals whose spheres gain most s electrons in r²SCAN. Beside an H, those must also match the metals that hold the electrons in our DFT code. If that leaves no O or no metal, the most changed one is added, which is that within 4 Å whose 1s level the defect moves most, up or down. In, Ga and Zn count as bonded to O within 2.65, 2.35 and 2.5 Å, and to H within 2.45, 2.2 and 2.25, and H to O within 1.3. Against PySCF's r²SCAN with all electrons in 11 small molecules, the gradients at In, Ga and Zn were on average 10 to 12% too small with the usual potentials, and 2 to 4% with semicore ones, which free the next s and p shells. With either they were about 4% too small at O, and 3% too large at H. In four cells of amorphous InGaZnO₄, semicore potentials raised In's by 10%, Ga's by 9% and Zn's by 4%. No value here is corrected for that. In five defects' cells with the usual potentials, a cutoff of 600 eV or four k-points moved an element's in r²SCAN by under 1% on average. No larger cell was tried, and no second code has repeated a film. Against seven measured couplings of Zn, Ga and O in crystalline oxides and hydroxides, r²SCAN's median miss was 20%, which misses our bar of 15%, LAK's 20% and HSE06's 18%. r²SCAN's were 20 to 26% too small at three Ga, 43% at the one Zn, and up to 17% too large at three O. With semicore potentials, which we tried afterwards, its median miss was 18%. We found none at In or H, or in a film. Sites with no such form, which can be most of them, give no value. Two sites that lead to one form count once, and a quantity is over those that have it in all its methods. The methods share their atoms, so they can agree on a difference that is only the sample's scatter."], "members": [{"member": "cooled at 3 K/ps", "note": "Over 33 values, with a standard error of about 0.20. In 20, the form leaves a lasting rearrangement of the film. In 33, the form is of a sort that in HSE06 is almost never as stable as charge +1, except in Ga-rich films with no In. In 16, the form is shallow in r²SCAN, and may ionise in a larger cell. In 7, the form lies over another that a wider search found at its site. In 1, the form relaxes to another structure in HSE06.", "r²SCAN": 5.58, "LAK": 5.75, "HSE06": 5.64}, {"member": "cooled at 10 K/ps", "note": "Over 64 values, with a standard error of about 0.11. In 30, the form is shallow in r²SCAN, and may ionise in a larger cell. In 41, the form leaves a lasting rearrangement of the film. In 15, the form lies over another that a wider search found at its site. In 64, the form is of a sort that in HSE06 is almost never as stable as charge +1, except in Ga-rich films with no In. In 4, the form relaxes to another structure in HSE06.", "r²SCAN": 5.7, "LAK": 5.85, "HSE06": 5.78}, {"member": "cooled at 270 K/ps", "note": "Over 34 values, with a standard error of about 0.19. In 15, the form is shallow in r²SCAN, and may ionise in a larger cell. In 34, the form is of a sort that in HSE06 is almost never as stable as charge +1, except in Ga-rich films with no In. In 18, the form leaves a lasting rearrangement of the film. In 5, the form lies over another that a wider search found at its site. In 2, the form relaxes to another structure in HSE06.", "r²SCAN": 5.53, "LAK": 5.74, "HSE06": 5.58}], "agreement": {"margin": 0.28, "all methods": {"on_each_member's_sign": {"agree": 3, "disagree": 0}, "on_each_pair's_order": {"agree": 0, "disagree": 0, "too_close_to_tell": 3}}, "LAK against r²SCAN": {"on_each_member's_sign": {"agree": 3, "disagree": 0}, "on_each_pair's_order": {"agree": 0, "disagree": 0, "too_close_to_tell": 3}, "mean_difference": 0.177, "mean_absolute_difference_as_percent_of_the_mean_size": 3.2, "mean_absolute_difference_in_changes_between_members_as_percent_of_their_mean_size": null}, "HSE06 against r²SCAN": {"on_each_member's_sign": {"agree": 3, "disagree": 0}, "on_each_pair's_order": {"agree": 0, "disagree": 0, "too_close_to_tell": 3}, "mean_difference": 0.0633, "mean_absolute_difference_as_percent_of_the_mean_size": 1.1, "mean_absolute_difference_in_changes_between_members_as_percent_of_their_mean_size": null}}}, {"quantity": "the mean over a film of the size of ¹⁷O's C_Q at the most changed O within 4 Å at charge −1, in MHz", "methods_and_checks": ["Plane-wave PAW DFT in VASP 6.6.1, with the potentials In_d, Ga_d_GW, Zn, O and H, at 450 eV, in a periodic amorphous cell of about 72 metal atoms, made self-consistent at the one k-point (¼, ¼, ¼). Each run begins with a rough one in PBEsol, which in a charged cell gives a BRMIX warning, as it starts from neutral atoms. Every run is a single point at a structure that r²SCAN relaxed in our DFT code, in a cell that a learned potential had quenched. A defect's structure is a minimum from a search about one site. It needn't be the lowest there, nor its charge the stable one. The cell has one defect for about 100 O, and a uniform background cancels any charge. Its O are matched to the perfect film's by the least movement, which also names any vacant site, and a distance from the defect is from the nearest of that site and its H. r²SCAN and LAK are meta-GGAs, and HSE06 is a screened hybrid. A quadrupole coupling, as NMR sees it, is C_Q = eQV_zz/h, where V_zz is the largest principal value in size of the electric field gradient at the nucleus, with the atoms at rest and no spin. η is that tensor's asymmetry, from 0 to 1, and near 1 the sign of C_Q means little. Q is 2.85783 for ²H, −25.58 for ¹⁷O, 772 for ¹¹⁵In, 107 for ⁷¹Ga and 122 for ⁶⁷Zn, in mb (Pyykkö, Mol. Phys. 116, 1328, 2018), the last good to 8%. The cores are frozen, so their polarisation is left out. The atoms described are any H, any hydroxyl's O, the nearest metal to any H on metal and, where electrons are trapped, the nearby metal or pair of metals whose spheres gain most s electrons in r²SCAN. Beside an H, those must also match the metals that hold the electrons in our DFT code. If that leaves no O or no metal, the most changed one is added, which is that within 4 Å whose 1s level the defect moves most, up or down. In, Ga and Zn count as bonded to O within 2.65, 2.35 and 2.5 Å, and to H within 2.45, 2.2 and 2.25, and H to O within 1.3. Against PySCF's r²SCAN with all electrons in 11 small molecules, the gradients at In, Ga and Zn were on average 10 to 12% too small with the usual potentials, and 2 to 4% with semicore ones, which free the next s and p shells. With either they were about 4% too small at O, and 3% too large at H. In four cells of amorphous InGaZnO₄, semicore potentials raised In's by 10%, Ga's by 9% and Zn's by 4%. No value here is corrected for that. In five defects' cells with the usual potentials, a cutoff of 600 eV or four k-points moved an element's in r²SCAN by under 1% on average. No larger cell was tried, and no second code has repeated a film. Against seven measured couplings of Zn, Ga and O in crystalline oxides and hydroxides, r²SCAN's median miss was 20%, which misses our bar of 15%, LAK's 20% and HSE06's 18%. r²SCAN's were 20 to 26% too small at three Ga, 43% at the one Zn, and up to 17% too large at three O. With semicore potentials, which we tried afterwards, its median miss was 18%. We found none at In or H, or in a film. Sites with no such form, which can be most of them, give no value. Two sites that lead to one form count once, and a quantity is over those that have it in all its methods. The methods share their atoms, so they can agree on a difference that is only the sample's scatter."], "members": [{"member": "cooled at 3 K/ps", "note": "Over 31 values, with a standard error of about 0.20. In 31, the form is of a sort that usually isn't the lowest at this charge. In 17, the form leaves a lasting rearrangement of the film."}, {"member": "cooled at 10 K/ps", "note": "Over 66 values, with a standard error of about 0.16. In 5, the form lies over another that a wider search found at its site. In 66, the form is of a sort that usually isn't the lowest at this charge. In 22, the form leaves a lasting rearrangement of the film. In 3, the form relaxes to another structure in HSE06.", "r²SCAN": 3.62, "LAK": 3.4, "HSE06": 3.77}, {"member": "cooled at 270 K/ps", "note": "Over 32 values, with a standard error of about 0.27. In 9, the form leaves a lasting rearrangement of the film. In 32, the form is of a sort that usually isn't the lowest at this charge. In 1, the form relaxes to another structure in HSE06.", "r²SCAN": 4.16, "LAK": 3.91, "HSE06": 4.31}]}, {"quantity": "the mean over a film of the size of ⁶⁷Zn's C_Q at a metal with a share of the trapped electrons at charge −1 (with two electrons trapped on metals), in MHz", "methods_and_checks": ["Plane-wave PAW DFT in VASP 6.6.1, with the potentials In_d, Ga_d_GW, Zn, O and H, at 450 eV, in a periodic amorphous cell of about 72 metal atoms, made self-consistent at the one k-point (¼, ¼, ¼). Each run begins with a rough one in PBEsol, which in a charged cell gives a BRMIX warning, as it starts from neutral atoms. Every run is a single point at a structure that r²SCAN relaxed in our DFT code, in a cell that a learned potential had quenched. A defect's structure is a minimum from a search about one site. It needn't be the lowest there, nor its charge the stable one. The cell has one defect for about 100 O, and a uniform background cancels any charge. Its O are matched to the perfect film's by the least movement, which also names any vacant site, and a distance from the defect is from the nearest of that site and its H. r²SCAN and LAK are meta-GGAs, and HSE06 is a screened hybrid. A quadrupole coupling, as NMR sees it, is C_Q = eQV_zz/h, where V_zz is the largest principal value in size of the electric field gradient at the nucleus, with the atoms at rest and no spin. η is that tensor's asymmetry, from 0 to 1, and near 1 the sign of C_Q means little. Q is 2.85783 for ²H, −25.58 for ¹⁷O, 772 for ¹¹⁵In, 107 for ⁷¹Ga and 122 for ⁶⁷Zn, in mb (Pyykkö, Mol. Phys. 116, 1328, 2018), the last good to 8%. The cores are frozen, so their polarisation is left out. The atoms described are any H, any hydroxyl's O, the nearest metal to any H on metal and, where electrons are trapped, the nearby metal or pair of metals whose spheres gain most s electrons in r²SCAN. Beside an H, those must also match the metals that hold the electrons in our DFT code. If that leaves no O or no metal, the most changed one is added, which is that within 4 Å whose 1s level the defect moves most, up or down. In, Ga and Zn count as bonded to O within 2.65, 2.35 and 2.5 Å, and to H within 2.45, 2.2 and 2.25, and H to O within 1.3. Against PySCF's r²SCAN with all electrons in 11 small molecules, the gradients at In, Ga and Zn were on average 10 to 12% too small with the usual potentials, and 2 to 4% with semicore ones, which free the next s and p shells. With either they were about 4% too small at O, and 3% too large at H. In four cells of amorphous InGaZnO₄, semicore potentials raised In's by 10%, Ga's by 9% and Zn's by 4%. No value here is corrected for that. In five defects' cells with the usual potentials, a cutoff of 600 eV or four k-points moved an element's in r²SCAN by under 1% on average. No larger cell was tried, and no second code has repeated a film. Against seven measured couplings of Zn, Ga and O in crystalline oxides and hydroxides, r²SCAN's median miss was 20%, which misses our bar of 15%, LAK's 20% and HSE06's 18%. r²SCAN's were 20 to 26% too small at three Ga, 43% at the one Zn, and up to 17% too large at three O. With semicore potentials, which we tried afterwards, its median miss was 18%. We found none at In or H, or in a film. Sites with no such form, which can be most of them, give no value. Two sites that lead to one form count once, and a quantity is over those that have it in all its methods. The methods share their atoms, so they can agree on a difference that is only the sample's scatter."], "members": [{"member": "cooled at 3 K/ps", "note": "Over 6 values, with a standard error of about 5.3. In 4, the form leaves a lasting rearrangement of the film. In 6, the form is of a sort that in HSE06 is almost never as stable as charge +1, except in Ga-rich films with no In. In 2, the form is shallow in r²SCAN, and may ionise in a larger cell. In 1, the form lies over another that a wider search found at its site.", "r²SCAN": 23.4, "LAK": 24.3, "HSE06": 24.6}, {"member": "cooled at 10 K/ps", "note": "Over 24 values, with a standard error of about 1.7. In 5, the form lies over another that a wider search found at its site. In 24, the form is of a sort that in HSE06 is almost never as stable as charge +1, except in Ga-rich films with no In. In 10, the form is shallow in r²SCAN, and may ionise in a larger cell. In 13, the form leaves a lasting rearrangement of the film. In 1, the form relaxes to another structure in HSE06.", "r²SCAN": 22.6, "LAK": 23.4, "HSE06": 23.7}, {"member": "cooled at 270 K/ps", "note": "Over 7 values, with a standard error of about 2.5. In 5, the form is shallow in r²SCAN, and may ionise in a larger cell. In 3, the form leaves a lasting rearrangement of the film. In 1, the form lies over another that a wider search found at its site. In 7, the form is of a sort that in HSE06 is almost never as stable as charge +1, except in Ga-rich films with no In.", "r²SCAN": 21.2, "LAK": 21.3, "HSE06": 21.6}], "agreement": {"margin": 7.6, "all methods": {"on_each_member's_sign": {"agree": 3, "disagree": 0}, "on_each_pair's_order": {"agree": 0, "disagree": 0, "too_close_to_tell": 3}}, "LAK against r²SCAN": {"on_each_member's_sign": {"agree": 3, "disagree": 0}, "on_each_pair's_order": {"agree": 0, "disagree": 0, "too_close_to_tell": 3}, "mean_difference": 0.6, "mean_absolute_difference_as_percent_of_the_mean_size": 2.7, "mean_absolute_difference_in_changes_between_members_as_percent_of_their_mean_size": null}, "HSE06 against r²SCAN": {"on_each_member's_sign": {"agree": 3, "disagree": 0}, "on_each_pair's_order": {"agree": 0, "disagree": 0, "too_close_to_tell": 3}, "mean_difference": 0.9, "mean_absolute_difference_as_percent_of_the_mean_size": 4.0, "mean_absolute_difference_in_changes_between_members_as_percent_of_their_mean_size": null}}}, {"quantity": "the mean over a film of the size of ⁶⁷Zn's C_Q at the most changed metal within 4 Å at charge +1, in MHz", "methods_and_checks": ["Plane-wave PAW DFT in VASP 6.6.1, with the potentials In_d, Ga_d_GW, Zn, O and H, at 450 eV, in a periodic amorphous cell of about 72 metal atoms, made self-consistent at the one k-point (¼, ¼, ¼). Each run begins with a rough one in PBEsol, which in a charged cell gives a BRMIX warning, as it starts from neutral atoms. Every run is a single point at a structure that r²SCAN relaxed in our DFT code, in a cell that a learned potential had quenched. A defect's structure is a minimum from a search about one site. It needn't be the lowest there, nor its charge the stable one. The cell has one defect for about 100 O, and a uniform background cancels any charge. Its O are matched to the perfect film's by the least movement, which also names any vacant site, and a distance from the defect is from the nearest of that site and its H. r²SCAN and LAK are meta-GGAs, and HSE06 is a screened hybrid. A quadrupole coupling, as NMR sees it, is C_Q = eQV_zz/h, where V_zz is the largest principal value in size of the electric field gradient at the nucleus, with the atoms at rest and no spin. η is that tensor's asymmetry, from 0 to 1, and near 1 the sign of C_Q means little. Q is 2.85783 for ²H, −25.58 for ¹⁷O, 772 for ¹¹⁵In, 107 for ⁷¹Ga and 122 for ⁶⁷Zn, in mb (Pyykkö, Mol. Phys. 116, 1328, 2018), the last good to 8%. The cores are frozen, so their polarisation is left out. The atoms described are any H, any hydroxyl's O, the nearest metal to any H on metal and, where electrons are trapped, the nearby metal or pair of metals whose spheres gain most s electrons in r²SCAN. Beside an H, those must also match the metals that hold the electrons in our DFT code. If that leaves no O or no metal, the most changed one is added, which is that within 4 Å whose 1s level the defect moves most, up or down. In, Ga and Zn count as bonded to O within 2.65, 2.35 and 2.5 Å, and to H within 2.45, 2.2 and 2.25, and H to O within 1.3. Against PySCF's r²SCAN with all electrons in 11 small molecules, the gradients at In, Ga and Zn were on average 10 to 12% too small with the usual potentials, and 2 to 4% with semicore ones, which free the next s and p shells. With either they were about 4% too small at O, and 3% too large at H. In four cells of amorphous InGaZnO₄, semicore potentials raised In's by 10%, Ga's by 9% and Zn's by 4%. No value here is corrected for that. In five defects' cells with the usual potentials, a cutoff of 600 eV or four k-points moved an element's in r²SCAN by under 1% on average. No larger cell was tried, and no second code has repeated a film. Against seven measured couplings of Zn, Ga and O in crystalline oxides and hydroxides, r²SCAN's median miss was 20%, which misses our bar of 15%, LAK's 20% and HSE06's 18%. r²SCAN's were 20 to 26% too small at three Ga, 43% at the one Zn, and up to 17% too large at three O. With semicore potentials, which we tried afterwards, its median miss was 18%. We found none at In or H, or in a film. Sites with no such form, which can be most of them, give no value. Two sites that lead to one form count once, and a quantity is over those that have it in all its methods. The methods share their atoms, so they can agree on a difference that is only the sample's scatter."], "members": [{"member": "cooled at 3 K/ps", "note": "Over 7 values, with a standard error of about 3.4. In 6, the form leaves a lasting rearrangement of the film.", "r²SCAN": 25.4, "LAK": 25.9, "HSE06": 26.0}, {"member": "cooled at 10 K/ps", "note": "Over 27 values, with a standard error of about 1.9. In 8, the form lies over another that a wider search found at its site. In 9, the form leaves a lasting rearrangement of the film. In 1, the form relaxes to another structure in HSE06.", "r²SCAN": 24.0, "LAK": 24.3, "HSE06": 24.6}, {"member": "cooled at 270 K/ps", "note": "Over 13 values, with a standard error of about 3.4. In 4, the form lies over another that a wider search found at its site. In 4, the form leaves a lasting rearrangement of the film.", "r²SCAN": 33.5, "LAK": 34.0, "HSE06": 34.4}], "agreement": {"margin": 4.8, "all methods": {"on_each_member's_sign": {"agree": 3, "disagree": 0}, "on_each_pair's_order": {"agree": 2, "disagree": 0, "too_close_to_tell": 1}}, "LAK against r²SCAN": {"on_each_member's_sign": {"agree": 3, "disagree": 0}, "on_each_pair's_order": {"agree": 2, "disagree": 0, "too_close_to_tell": 1}, "mean_difference": 0.433, "mean_absolute_difference_as_percent_of_the_mean_size": 1.6, "mean_absolute_difference_in_changes_between_members_as_percent_of_their_mean_size": 2.1}, "HSE06 against r²SCAN": {"on_each_member's_sign": {"agree": 3, "disagree": 0}, "on_each_pair's_order": {"agree": 2, "disagree": 0, "too_close_to_tell": 1}, "mean_difference": 0.7, "mean_absolute_difference_as_percent_of_the_mean_size": 2.5, "mean_absolute_difference_in_changes_between_members_as_percent_of_their_mean_size": 3.2}}}, {"quantity": "the mean over a film of the size of ⁶⁷Zn's C_Q at the nearest metal to an H on metal at charge −1, in MHz", "methods_and_checks": ["Plane-wave PAW DFT in VASP 6.6.1, with the potentials In_d, Ga_d_GW, Zn, O and H, at 450 eV, in a periodic amorphous cell of about 72 metal atoms, made self-consistent at the one k-point (¼, ¼, ¼). Each run begins with a rough one in PBEsol, which in a charged cell gives a BRMIX warning, as it starts from neutral atoms. Every run is a single point at a structure that r²SCAN relaxed in our DFT code, in a cell that a learned potential had quenched. A defect's structure is a minimum from a search about one site. It needn't be the lowest there, nor its charge the stable one. The cell has one defect for about 100 O, and a uniform background cancels any charge. Its O are matched to the perfect film's by the least movement, which also names any vacant site, and a distance from the defect is from the nearest of that site and its H. r²SCAN and LAK are meta-GGAs, and HSE06 is a screened hybrid. A quadrupole coupling, as NMR sees it, is C_Q = eQV_zz/h, where V_zz is the largest principal value in size of the electric field gradient at the nucleus, with the atoms at rest and no spin. η is that tensor's asymmetry, from 0 to 1, and near 1 the sign of C_Q means little. Q is 2.85783 for ²H, −25.58 for ¹⁷O, 772 for ¹¹⁵In, 107 for ⁷¹Ga and 122 for ⁶⁷Zn, in mb (Pyykkö, Mol. Phys. 116, 1328, 2018), the last good to 8%. The cores are frozen, so their polarisation is left out. The atoms described are any H, any hydroxyl's O, the nearest metal to any H on metal and, where electrons are trapped, the nearby metal or pair of metals whose spheres gain most s electrons in r²SCAN. Beside an H, those must also match the metals that hold the electrons in our DFT code. If that leaves no O or no metal, the most changed one is added, which is that within 4 Å whose 1s level the defect moves most, up or down. In, Ga and Zn count as bonded to O within 2.65, 2.35 and 2.5 Å, and to H within 2.45, 2.2 and 2.25, and H to O within 1.3. Against PySCF's r²SCAN with all electrons in 11 small molecules, the gradients at In, Ga and Zn were on average 10 to 12% too small with the usual potentials, and 2 to 4% with semicore ones, which free the next s and p shells. With either they were about 4% too small at O, and 3% too large at H. In four cells of amorphous InGaZnO₄, semicore potentials raised In's by 10%, Ga's by 9% and Zn's by 4%. No value here is corrected for that. In five defects' cells with the usual potentials, a cutoff of 600 eV or four k-points moved an element's in r²SCAN by under 1% on average. No larger cell was tried, and no second code has repeated a film. Against seven measured couplings of Zn, Ga and O in crystalline oxides and hydroxides, r²SCAN's median miss was 20%, which misses our bar of 15%, LAK's 20% and HSE06's 18%. r²SCAN's were 20 to 26% too small at three Ga, 43% at the one Zn, and up to 17% too large at three O. With semicore potentials, which we tried afterwards, its median miss was 18%. We found none at In or H, or in a film. Sites with no such form, which can be most of them, give no value. Two sites that lead to one form count once, and a quantity is over those that have it in all its methods. The methods share their atoms, so they can agree on a difference that is only the sample's scatter."], "members": [{"member": "cooled at 3 K/ps", "note": "Over 16 values, with a standard error of about 2.5. In 8, the form leaves a lasting rearrangement of the film. In 16, the form is of a sort that usually isn't the lowest at this charge.", "r²SCAN": 19.9, "LAK": 20.4, "HSE06": 20.6}, {"member": "cooled at 10 K/ps", "note": "Over 31 values, with a standard error of about 1.2. In 31, the form is of a sort that usually isn't the lowest at this charge. In 9, the form leaves a lasting rearrangement of the film. In 2, the form lies over another that a wider search found at its site.", "r²SCAN": 20.0, "LAK": 20.4, "HSE06": 20.6}, {"member": "cooled at 270 K/ps", "note": "Over 14 values, with a standard error of about 2.7. In 14, the form is of a sort that usually isn't the lowest at this charge. In 5, the form leaves a lasting rearrangement of the film. In 1, the form relaxes to another structure in HSE06."}]}, {"quantity": "the mean over a film of the size of ⁷¹Ga's C_Q at a metal with a share of the trapped electrons at charge −1 (with two electrons trapped on metals), in MHz", "methods_and_checks": ["Plane-wave PAW DFT in VASP 6.6.1, with the potentials In_d, Ga_d_GW, Zn, O and H, at 450 eV, in a periodic amorphous cell of about 72 metal atoms, made self-consistent at the one k-point (¼, ¼, ¼). Each run begins with a rough one in PBEsol, which in a charged cell gives a BRMIX warning, as it starts from neutral atoms. Every run is a single point at a structure that r²SCAN relaxed in our DFT code, in a cell that a learned potential had quenched. A defect's structure is a minimum from a search about one site. It needn't be the lowest there, nor its charge the stable one. The cell has one defect for about 100 O, and a uniform background cancels any charge. Its O are matched to the perfect film's by the least movement, which also names any vacant site, and a distance from the defect is from the nearest of that site and its H. r²SCAN and LAK are meta-GGAs, and HSE06 is a screened hybrid. A quadrupole coupling, as NMR sees it, is C_Q = eQV_zz/h, where V_zz is the largest principal value in size of the electric field gradient at the nucleus, with the atoms at rest and no spin. η is that tensor's asymmetry, from 0 to 1, and near 1 the sign of C_Q means little. Q is 2.85783 for ²H, −25.58 for ¹⁷O, 772 for ¹¹⁵In, 107 for ⁷¹Ga and 122 for ⁶⁷Zn, in mb (Pyykkö, Mol. Phys. 116, 1328, 2018), the last good to 8%. The cores are frozen, so their polarisation is left out. The atoms described are any H, any hydroxyl's O, the nearest metal to any H on metal and, where electrons are trapped, the nearby metal or pair of metals whose spheres gain most s electrons in r²SCAN. Beside an H, those must also match the metals that hold the electrons in our DFT code. If that leaves no O or no metal, the most changed one is added, which is that within 4 Å whose 1s level the defect moves most, up or down. In, Ga and Zn count as bonded to O within 2.65, 2.35 and 2.5 Å, and to H within 2.45, 2.2 and 2.25, and H to O within 1.3. Against PySCF's r²SCAN with all electrons in 11 small molecules, the gradients at In, Ga and Zn were on average 10 to 12% too small with the usual potentials, and 2 to 4% with semicore ones, which free the next s and p shells. With either they were about 4% too small at O, and 3% too large at H. In four cells of amorphous InGaZnO₄, semicore potentials raised In's by 10%, Ga's by 9% and Zn's by 4%. No value here is corrected for that. In five defects' cells with the usual potentials, a cutoff of 600 eV or four k-points moved an element's in r²SCAN by under 1% on average. No larger cell was tried, and no second code has repeated a film. Against seven measured couplings of Zn, Ga and O in crystalline oxides and hydroxides, r²SCAN's median miss was 20%, which misses our bar of 15%, LAK's 20% and HSE06's 18%. r²SCAN's were 20 to 26% too small at three Ga, 43% at the one Zn, and up to 17% too large at three O. With semicore potentials, which we tried afterwards, its median miss was 18%. We found none at In or H, or in a film. Sites with no such form, which can be most of them, give no value. Two sites that lead to one form count once, and a quantity is over those that have it in all its methods. The methods share their atoms, so they can agree on a difference that is only the sample's scatter."], "members": [{"member": "cooled at 3 K/ps", "note": "Over 11 values, with a standard error of about 2.0. In 3, the form is shallow in r²SCAN, and may ionise in a larger cell. In 8, the form leaves a lasting rearrangement of the film. In 11, the form is of a sort that in HSE06 is almost never as stable as charge +1, except in Ga-rich films with no In. In 1, the form lies over another that a wider search found at its site.", "r²SCAN": 20.2, "LAK": 21.5, "HSE06": 21.2}, {"member": "cooled at 10 K/ps", "note": "Over 18 values, with a standard error of about 1.6. In 5, the form lies over another that a wider search found at its site. In 18, the form is of a sort that in HSE06 is almost never as stable as charge +1, except in Ga-rich films with no In. In 9, the form leaves a lasting rearrangement of the film. In 5, the form is shallow in r²SCAN, and may ionise in a larger cell.", "r²SCAN": 19.6, "LAK": 20.8, "HSE06": 20.6}, {"member": "cooled at 270 K/ps", "note": "Over 8 values, with a standard error of about 3.7. In 8, the form is of a sort that in HSE06 is almost never as stable as charge +1, except in Ga-rich films with no In. In 4, the form leaves a lasting rearrangement of the film.", "r²SCAN": 18.7, "LAK": 19.8, "HSE06": 19.6}], "agreement": {"margin": 5.3, "all methods": {"on_each_member's_sign": {"agree": 3, "disagree": 0}, "on_each_pair's_order": {"agree": 0, "disagree": 0, "too_close_to_tell": 3}}, "LAK against r²SCAN": {"on_each_member's_sign": {"agree": 3, "disagree": 0}, "on_each_pair's_order": {"agree": 0, "disagree": 0, "too_close_to_tell": 3}, "mean_difference": 1.2, "mean_absolute_difference_as_percent_of_the_mean_size": 6.2, "mean_absolute_difference_in_changes_between_members_as_percent_of_their_mean_size": null}, "HSE06 against r²SCAN": {"on_each_member's_sign": {"agree": 3, "disagree": 0}, "on_each_pair's_order": {"agree": 0, "disagree": 0, "too_close_to_tell": 3}, "mean_difference": 0.967, "mean_absolute_difference_as_percent_of_the_mean_size": 5.0, "mean_absolute_difference_in_changes_between_members_as_percent_of_their_mean_size": null}}}, {"quantity": "the mean over a film of the size of ⁷¹Ga's C_Q at the most changed metal within 4 Å at charge +1, in MHz", "methods_and_checks": ["Plane-wave PAW DFT in VASP 6.6.1, with the potentials In_d, Ga_d_GW, Zn, O and H, at 450 eV, in a periodic amorphous cell of about 72 metal atoms, made self-consistent at the one k-point (¼, ¼, ¼). Each run begins with a rough one in PBEsol, which in a charged cell gives a BRMIX warning, as it starts from neutral atoms. Every run is a single point at a structure that r²SCAN relaxed in our DFT code, in a cell that a learned potential had quenched. A defect's structure is a minimum from a search about one site. It needn't be the lowest there, nor its charge the stable one. The cell has one defect for about 100 O, and a uniform background cancels any charge. Its O are matched to the perfect film's by the least movement, which also names any vacant site, and a distance from the defect is from the nearest of that site and its H. r²SCAN and LAK are meta-GGAs, and HSE06 is a screened hybrid. A quadrupole coupling, as NMR sees it, is C_Q = eQV_zz/h, where V_zz is the largest principal value in size of the electric field gradient at the nucleus, with the atoms at rest and no spin. η is that tensor's asymmetry, from 0 to 1, and near 1 the sign of C_Q means little. Q is 2.85783 for ²H, −25.58 for ¹⁷O, 772 for ¹¹⁵In, 107 for ⁷¹Ga and 122 for ⁶⁷Zn, in mb (Pyykkö, Mol. Phys. 116, 1328, 2018), the last good to 8%. The cores are frozen, so their polarisation is left out. The atoms described are any H, any hydroxyl's O, the nearest metal to any H on metal and, where electrons are trapped, the nearby metal or pair of metals whose spheres gain most s electrons in r²SCAN. Beside an H, those must also match the metals that hold the electrons in our DFT code. If that leaves no O or no metal, the most changed one is added, which is that within 4 Å whose 1s level the defect moves most, up or down. In, Ga and Zn count as bonded to O within 2.65, 2.35 and 2.5 Å, and to H within 2.45, 2.2 and 2.25, and H to O within 1.3. Against PySCF's r²SCAN with all electrons in 11 small molecules, the gradients at In, Ga and Zn were on average 10 to 12% too small with the usual potentials, and 2 to 4% with semicore ones, which free the next s and p shells. With either they were about 4% too small at O, and 3% too large at H. In four cells of amorphous InGaZnO₄, semicore potentials raised In's by 10%, Ga's by 9% and Zn's by 4%. No value here is corrected for that. In five defects' cells with the usual potentials, a cutoff of 600 eV or four k-points moved an element's in r²SCAN by under 1% on average. No larger cell was tried, and no second code has repeated a film. Against seven measured couplings of Zn, Ga and O in crystalline oxides and hydroxides, r²SCAN's median miss was 20%, which misses our bar of 15%, LAK's 20% and HSE06's 18%. r²SCAN's were 20 to 26% too small at three Ga, 43% at the one Zn, and up to 17% too large at three O. With semicore potentials, which we tried afterwards, its median miss was 18%. We found none at In or H, or in a film. Sites with no such form, which can be most of them, give no value. Two sites that lead to one form count once, and a quantity is over those that have it in all its methods. The methods share their atoms, so they can agree on a difference that is only the sample's scatter."], "members": [{"member": "cooled at 3 K/ps", "note": "Over 8 values, with a standard error of about 3.6. In 2, the form leaves a lasting rearrangement of the film. In 1, the form lies over another that a wider search found at its site.", "r²SCAN": 17.6, "LAK": 17.7, "HSE06": 18.3}, {"member": "cooled at 10 K/ps", "note": "Over 26 values, with a standard error of about 1.0. In 8, the form leaves a lasting rearrangement of the film. In 4, the form lies over another that a wider search found at its site.", "r²SCAN": 17.2, "LAK": 17.3, "HSE06": 17.9}, {"member": "cooled at 270 K/ps", "note": "Over 14 values, with a standard error of about 1.8. In 2, the form lies over another that a wider search found at its site. In 1, the form leaves a lasting rearrangement of the film.", "r²SCAN": 16.6, "LAK": 16.7, "HSE06": 17.2}], "agreement": {"margin": 5.1, "all methods": {"on_each_member's_sign": {"agree": 3, "disagree": 0}, "on_each_pair's_order": {"agree": 0, "disagree": 0, "too_close_to_tell": 3}}, "LAK against r²SCAN": {"on_each_member's_sign": {"agree": 3, "disagree": 0}, "on_each_pair's_order": {"agree": 0, "disagree": 0, "too_close_to_tell": 3}, "mean_difference": 0.1, "mean_absolute_difference_as_percent_of_the_mean_size": 0.6, "mean_absolute_difference_in_changes_between_members_as_percent_of_their_mean_size": null}, "HSE06 against r²SCAN": {"on_each_member's_sign": {"agree": 3, "disagree": 0}, "on_each_pair's_order": {"agree": 0, "disagree": 0, "too_close_to_tell": 3}, "mean_difference": 0.667, "mean_absolute_difference_as_percent_of_the_mean_size": 3.9, "mean_absolute_difference_in_changes_between_members_as_percent_of_their_mean_size": null}}}, {"quantity": "the mean over a film of the size of ⁷¹Ga's C_Q at the nearest metal to an H on metal at charge −1, in MHz", "methods_and_checks": ["Plane-wave PAW DFT in VASP 6.6.1, with the potentials In_d, Ga_d_GW, Zn, O and H, at 450 eV, in a periodic amorphous cell of about 72 metal atoms, made self-consistent at the one k-point (¼, ¼, ¼). Each run begins with a rough one in PBEsol, which in a charged cell gives a BRMIX warning, as it starts from neutral atoms. Every run is a single point at a structure that r²SCAN relaxed in our DFT code, in a cell that a learned potential had quenched. A defect's structure is a minimum from a search about one site. It needn't be the lowest there, nor its charge the stable one. The cell has one defect for about 100 O, and a uniform background cancels any charge. Its O are matched to the perfect film's by the least movement, which also names any vacant site, and a distance from the defect is from the nearest of that site and its H. r²SCAN and LAK are meta-GGAs, and HSE06 is a screened hybrid. A quadrupole coupling, as NMR sees it, is C_Q = eQV_zz/h, where V_zz is the largest principal value in size of the electric field gradient at the nucleus, with the atoms at rest and no spin. η is that tensor's asymmetry, from 0 to 1, and near 1 the sign of C_Q means little. Q is 2.85783 for ²H, −25.58 for ¹⁷O, 772 for ¹¹⁵In, 107 for ⁷¹Ga and 122 for ⁶⁷Zn, in mb (Pyykkö, Mol. Phys. 116, 1328, 2018), the last good to 8%. The cores are frozen, so their polarisation is left out. The atoms described are any H, any hydroxyl's O, the nearest metal to any H on metal and, where electrons are trapped, the nearby metal or pair of metals whose spheres gain most s electrons in r²SCAN. Beside an H, those must also match the metals that hold the electrons in our DFT code. If that leaves no O or no metal, the most changed one is added, which is that within 4 Å whose 1s level the defect moves most, up or down. In, Ga and Zn count as bonded to O within 2.65, 2.35 and 2.5 Å, and to H within 2.45, 2.2 and 2.25, and H to O within 1.3. Against PySCF's r²SCAN with all electrons in 11 small molecules, the gradients at In, Ga and Zn were on average 10 to 12% too small with the usual potentials, and 2 to 4% with semicore ones, which free the next s and p shells. With either they were about 4% too small at O, and 3% too large at H. In four cells of amorphous InGaZnO₄, semicore potentials raised In's by 10%, Ga's by 9% and Zn's by 4%. No value here is corrected for that. In five defects' cells with the usual potentials, a cutoff of 600 eV or four k-points moved an element's in r²SCAN by under 1% on average. No larger cell was tried, and no second code has repeated a film. Against seven measured couplings of Zn, Ga and O in crystalline oxides and hydroxides, r²SCAN's median miss was 20%, which misses our bar of 15%, LAK's 20% and HSE06's 18%. r²SCAN's were 20 to 26% too small at three Ga, 43% at the one Zn, and up to 17% too large at three O. With semicore potentials, which we tried afterwards, its median miss was 18%. We found none at In or H, or in a film. Sites with no such form, which can be most of them, give no value. Two sites that lead to one form count once, and a quantity is over those that have it in all its methods. The methods share their atoms, so they can agree on a difference that is only the sample's scatter."], "members": [{"member": "cooled at 3 K/ps", "note": "Over 7 values, with a standard error of about 2.7. In 7, the form is of a sort that usually isn't the lowest at this charge. In 2, the form leaves a lasting rearrangement of the film."}, {"member": "cooled at 10 K/ps", "note": "Over 18 values, with a standard error of about 2.2. In 18, the form is of a sort that usually isn't the lowest at this charge. In 3, the form relaxes to another structure in HSE06. In 5, the form leaves a lasting rearrangement of the film. In 2, the form lies over another that a wider search found at its site.", "r²SCAN": 19.4, "LAK": 19.4, "HSE06": 19.9}, {"member": "cooled at 270 K/ps", "note": "Over 12 values, with a standard error of about 3.0. In 2, the form leaves a lasting rearrangement of the film. In 12, the form is of a sort that usually isn't the lowest at this charge."}]}]}